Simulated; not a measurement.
{"formula": "Cr2CoP3", "space_group": "Pm", "property": "magnetic moments under pressure", "method": {"name": "r²SCAN, from cells of slightly less and more volume with the shape and atoms relaxed, at 0 K", "program": "dft", "known_error": "In our tests of r²SCAN on three strongly magnetic metals, the net moment's fall with pressure was within 12% of the measured one in two of them, but three times too small in YFe₂, and in 29 crystals whose d ln m/d ln V was 1 or more, another meta-GGA found no magnetic order in half, and typically differed by a factor of two in the rest."}, "notes": ["r²SCAN can give V, Cr or Mn moments that are too large, or that the real metal lacks, and may then make it far too soft. In one test, on ten metals in which a third or more of the atoms were of those elements and had at least 1 μB, three bulk moduli were 24 to 43% below the measured ones, and the rest within 18%.", "The remaining notes are on the crystal's structure and ground state.", "r²SCAN puts the magnetic metals Cr, Fe and Co too low in energy beside many of their compounds, so one that has been made can seem unstable, most of all where that element is among its competing phases.", "r²SCAN can give a metal moments that are too large, or that the real one lacks, and can choose the wrong order."], "caution": "Some of these results are doubtful; see the notes after them.", "values": {"log_moment_slope_with_log_volume": 2.94, "hydrostatic_bulk_modulus_GPa": 122}, "structure": {"cell": {"a": 5.267, "b": 3.2, "c": 17.644, "beta": 90.2}, "sites": [["Cr", "1a", 0, 0, 0], ["Cr", "1a", 0.0055, 0, 0.3254], ["Cr", "1a", 0.0013, 0, 0.663], ["Cr", "1a", 0.5008, 0, 0.0332], ["Cr", "1a", 0.507, 0, 0.359], ["Cr", "1a", 0.504, 0, 0.6958], ["Cr", "1b", 0.9949, 0.5, 0.5279], ["Cr", "1b", 0.993, 0.5, 0.8654], ["Co", "1b", 0.5011, 0.5, 0.4967], ["Co", "1b", 0.5002, 0.5, 0.8342], ["Co", "1b", 0.5006, 0.5, 0.1636], ["Co", "1b", 1, 0.5, 0.1953], ["P", "1a", 0.1886, 0, 0.1244], ["P", "1a", 0.2043, 0, 0.4526], ["P", "1a", 0.2004, 0, 0.7893], ["P", "1a", 0.6799, 0, 0.9095], ["P", "1a", 0.6823, 0, 0.5718], ["P", "1a", 0.6927, 0, 0.2335], ["P", "1b", 0.3126, 0.5, 0.2806], ["P", "1b", 0.3094, 0.5, 0.6177], ["P", "1b", 0.308, 0.5, 0.9552], ["P", "1b", 0.8117, 0.5, 0.0776], ["P", "1b", 0.8112, 0.5, 0.4053], ["P", "1b", 0.8091, 0.5, 0.7423]], "relaxed_in": "r²SCAN", "starting_structure": "a calculated one from the Materials Project"}, "ground_state": {"method": "r²SCAN", "program": "dft", "energy_above_hull_meV_per_atom": 48, "magnetic_order": "antiferromagnetic"}, "notes_on_the_results": {"notes": ["Those differ slightly, which adds to the error of any difference between the runs, and can by itself fail a check.", "With 2% less and more volume (steps of 0.02 in ln V), and the shape and atoms relaxed, in the same magnetic order, the pressure changes by +2.60 and −2.26 GPa, which is a bulk modulus of 122 GPa. Each 1% of volume changes a by 0.29%, b by 0.54% and c by 0.17%, and the angles too.", "The integral of the spin density's size, which is 0.80 μB per atom, changes by −5.54% when squeezed and by +6.21% when stretched, so d ln m/d ln V is 2.94.", "The remaining notes are on the crystal's structure and ground state.", "In its magnetic order, a distortion shifts atoms by up to 0.03 Å, which is averaged out in the structure that is given."]}, "run_times": {"this_property": ["r²SCAN relaxation in a fixed cell, 2 runs (48 atoms, 192 k-points, spin-polarised, 3 steps): 10 to 16 min each on 16 vCPUs (Intel Xeon).", "r²SCAN relaxation in a fixed cell, 7 runs (48 atoms, 192 k-points, spin-polarised): from 52 min (4 steps) to 2.7 h (5 steps) on 16 vCPUs, summing to 13 h.", "Together these used 209 vCPU-hours."]}}